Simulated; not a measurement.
{"formula": "CaZnOS", "space_group": "P6_3mc", "property": "relaxed structure and ground state", "method": {"name": "MS2", "program": "VASP 6.6.1", "in_general": "The crystal is relaxed with density functional theory in VASP, a plane-wave PAW code, using MS2, a meta-GGA functional, with spin. DFT starts from a learned potential's guess (PET-MAD or PET-OMat) where that lies near the starting structure, and from the starting structure too where the guess goes far. A few collinear magnetic orders are tried wherever a moment survives, and the relaxation keeps the starting symmetry unless such an order lowers it. All this is at 0 K, for perfectly ordered crystals, without zero-point energy, spin–orbit coupling, a Hubbard U or long-range dispersion forces. VASP gives the energies, forces and stresses, and our own optimiser moves the atoms and the cell, with the stress corrected for the finite cutoff. In our tests, runs on one structure settled in states up to 0.17 eV per atom apart, and volumes were up to 8% too small."}, "structure": {"cell": {"a": 3.748, "c": 11.317}, "sites": [["Ca", "2b", "1/3", "2/3", 0], ["Zn", "2a", 0, 0, 0.2285], ["O", "2a", 0, 0, 0.0609], ["S", "2b", "1/3", "2/3", 0.3107]], "relaxed_in": "MS2", "starting_structure": "a calculated one from the Materials Project", "before_relaxation": {"space_group": "P6_3mc", "cell": {"a": 3.779, "c": 11.515}, "sites": [["Ca", "2b", "1/3", "2/3", 0], ["Zn", "2a", 0, 0, 0.2287], ["O", "2a", 0, 0, 0.0609], ["S", "2b", "1/3", "2/3", 0.3107]]}}, "values": {"volume_Å3_per_atom": 17.21, "density_g_per_cm3": 3.7, "formation_energy_eV_per_atom": -1.92, "band_gap_eV": 3.17, "least_direct_gap_eV": 3.17, "magnetic_order": "none"}, "notes_on_the_results": {"notes": ["Relaxed CaZnOS: space group P6_3mc, 8 atoms in the primitive cell, 17.21 Å³ per atom, 3.70 g/cm³", "Neighbours: Ca has 3 O at 2.27 Å and 3 S at 3.04 Å [CaO₃S₃ octahedron, angles 76 to 111°; 1 more S at 3.52 Å]. Zn has 1 O at 1.90 Å and 3 S at 2.36 Å [ZnOS₃ tetrahedron, angles 105 to 113°]. O has 1 Zn at 1.90 Å and 3 Ca at 2.27 Å. S has 3 Zn at 2.36 Å and 3 Ca at 3.04 Å. The shortest Ca–Zn distance is 3.37 Å, Ca–Ca 3.75 Å and Zn–Zn 3.75 Å.", "Formation energy: −1.920 eV per atom, from fcc Ca (space group Fm-3m), hcp Zn (space group P6_3/mmc), O₂ molecules and orthorhombic S₈ (space group Fddd).", "Magnetism: no moments survive from a start with parallel spins.", "Band gap (MS2): 3.17 eV, direct, at Γ."]}, "run_times": {"this_calculation": ["VASP, MS2 single point, 2 runs (8 atoms): 2.4 min (192 k-points) and 2.5 min (50 k-points, spin-polarised, light settings) on 4 vCPUs (AMD EPYC).", "The learned potential PET-OMat, finite-difference Hessian to precondition DFT's relaxation (8 atoms): 10 s on 4 vCPUs (Intel Xeon).", "VASP, MS2 relaxation (8 atoms, 50 k-points, 3 steps): 3.0 min on 16 vCPUs (AMD EPYC).", "VASP, MS2 single point with band energies (8 atoms, 72 k-points, bands at 66 k-points): 6.5 min on 4 vCPUs (AMD EPYC).", "Together these used 95 vCPU-minutes."]}}